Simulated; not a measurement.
{"formula": "FeGaSbO6", "space_group": "C2/c", "property": "electric field gradients and quadrupole couplings", "method": {"name": "r²SCAN+U (U = 2.5 eV on Fe)", "program": "dft", "known_error": "In our tests on 74 crystals, none a known magnet or with a U, 83 quadrupole couplings lay typically 10% from the measured ones, but small ones can be far off, and in four salts with nearly degenerate d orbitals Fe's Mössbauer splittings were mostly 1.6 to 3 times too large."}, "notes": ["The gradients are for atoms at rest. Vzz is the tensor's principal value of largest size. A coupling is the size of eQVzz/h, for the isotope's tabulated quadrupole moment Q (Stone, IAEA, INDC(NDS)-0833, 2021). A site's number counts its element's sites in the structure's order.", "Spin–orbit coupling is left out, which can move the gradients at and beside Sb. In our tests it moved some heavy elements' by next to nothing, and Bi's in Bi₂Se₃ by over half.", "The remaining notes are on the crystal's structure and ground state.", "In our tests on oxides, the gap in r²SCAN with a U missed measured ones by 0.5 eV on average, and was about as often too wide as too narrow.", "r²SCAN+U can choose the wrong magnetic order, or give one to a crystal that really has none."], "caution": "Some of these results are doubtful; see the notes after them.", "values": {"sites": {"Fe": {"Vzz_1e21_V_per_m2": 9.08, "asymmetry": 0.25}, "Ga": {"Vzz_1e21_V_per_m2": -4.14, "asymmetry": 0.52, "isotope": "69Ga", "quadrupole_coupling_size_MHz": 17.1, "highest_NQR_line_MHz": 8.94}, "Sb": {"Vzz_1e21_V_per_m2": -7.57, "asymmetry": 0.7, "Vzz_axis": "at 16° to its shortest bond (to O)", "isotope": "121Sb", "quadrupole_coupling_size_MHz": 99.4, "highest_NQR_line_MHz": 27.6}, "O1": {"Vzz_1e21_V_per_m2": 5.75, "asymmetry": 0.88, "isotope": "17O", "quadrupole_coupling_size_MHz": 3.56, "highest_NQR_line_MHz": 0.959}, "O2": {"Vzz_1e21_V_per_m2": -8.92, "asymmetry": 0.72, "isotope": "17O", "quadrupole_coupling_size_MHz": 5.52, "highest_NQR_line_MHz": 1.53}, "O3": {"Vzz_1e21_V_per_m2": -9.14, "asymmetry": 0.5, "isotope": "17O", "quadrupole_coupling_size_MHz": 5.65, "highest_NQR_line_MHz": 1.62}}}, "structure": {"cell": {"a": 5.164, "b": 8.762, "c": 8.552, "beta": 94.08}, "sites": [["Fe", "4a", 0, 0, 0], ["Ga", "4e", 0, 0.3281, 0.25], ["Sb", "4e", 0, 0.672, 0.25], ["O", "8f", 0.1356, 0.4998, 0.1171], ["O", "8f", 0.1625, 0.1663, 0.1312], ["O", "8f", 0.1655, 0.1657, 0.6324]], "relaxed_in": "r²SCAN+U (U = 2.5 eV on Fe)", "starting_structure": "a calculated one from the Alexandria database"}, "ground_state": {"method": "r²SCAN+U", "program": "dft", "energy_above_hull_meV_per_atom": 178, "magnetic_order": "ferrimagnetic"}, "notes_on_the_results": {"notes": ["By Löwdin's projections, Sb's p orbital along the axis of Vzz holds 0.58 electrons, and the two across it 0.58 each on average. These counts move charge from anions to cations, so they compare only between sites with like neighbours, and to about 0.03 electron. In our tests an imbalance of under 0.2 electron followed the gradient poorly.", "The gradients are those of the magnetic state, whose order, uneven filling of the orbitals or slight distortion can give a site a gradient or an asymmetry that the structure's symmetry forbids. Where it makes a site's atoms differ, the largest is given. Vzz runs from −5.44 to +5.75 at O1. An NQR line leaves out the hyperfine field of that order, which would split it.", "Where the asymmetry is near 1, Vzz's sign and axis say little.", "The remaining notes are on the crystal's structure and ground state.", "The crystal's relaxation began in space group P-31c with 18 atoms in the primitive cell, and didn't keep that symmetry."]}, "run_times": {"this_property": ["r²SCAN+U single point with electric field gradients (36 atoms, 300 k-points, spin-polarised): 8.2 min on 16 vCPUs (AMD EPYC).", "r²SCAN+U single point (36 atoms, 300 k-points, spin-polarised): 3.0 min on 32 vCPUs (AMD EPYC).", "Together these used 3.8 vCPU-hours."]}}